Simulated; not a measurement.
{"film": "amorphous In–Ga–Zn oxide (In:Ga:Zn = 1:4:1)", "defect": "one added H", "method": "Plane-wave PAW DFT in VASP 6.6.1, with the potentials In_d, Ga_d_GW, Zn, O and H, at 450 eV, in a periodic amorphous cell of about 72 metal atoms, made self-consistent at the one k-point (¼, ¼, ¼). Each run begins with a rough one in PBEsol, which in a charged cell gives a BRMIX warning, as it starts from neutral atoms. Every run is a single point at a structure that r²SCAN relaxed in our DFT code, in a cell that a learned potential had quenched. A defect's structure is a minimum from a search about one site. It needn't be the lowest there, nor its charge the stable one. The cell has one defect for about 100 O, and a uniform background cancels any charge. Its O are matched to the perfect film's by the least movement, which also names any vacant site, and a distance from the defect is from the nearest of that site and its H. r²SCAN and LAK are meta-GGAs, and HSE06 is a screened hybrid. A shift is a core electron's binding energy, as XPS sees it, less its element's mean in the perfect cell. An initial-state shift has no hole, and is that of the depth of r²SCAN's 1s level, for the metals too. A shift with the hole comes from the cost in total energy of taking an electron from one atom's O 1s, In 3d, Ga 2p or Zn 2p shell and out of the cell, while the valence electrons relax, without spin, and the atoms and the other core electrons are held. That cost less the 1s level's depth is set against its mean over eight O, or two atoms of that metal, drawn at random from the perfect cell, and the difference is added to the initial-state shift. A defect's cell is aligned with the perfect one on the levels of the half of the atoms that lie furthest from the defect. The atoms described are any hydroxyl's O, the nearest metal to any H on metal and, where electrons are trapped, the nearby metal or pair of metals whose spheres gain most s electrons in r²SCAN. Beside an H, those must also match the metals that hold the electrons in our DFT code. If that leaves no O or no metal, the most changed one is added, which is that within 4 Å whose 1s level the defect moves most, up or down. In, Ga and Zn count as bonded to O within 2.65, 2.35 and 2.5 Å, and to H within 2.45, 2.2 and 2.25, and H to O within 1.3.", "film's_making": "The film is modelled by 8 cubic, periodic and stoichiometric cells of 174 atoms, with no surface and no hydrogen of their own. A learned potential cooled each from a melt, at 10 K/ps from 1,900 to 700 K, at no pressure. r²SCAN relaxed the cells to zero pressure, though a cube keeps a shear stress of about 1 GPa, and aged them: it put a vacancy (neutral, and +2) or a proton at each O, or a hydride beside each metal atom, relaxed, undid that and relaxed again, and kept any form that was over 0.04 eV lower with no O–O or metal–metal bond. A wider search can still find lower ones. A sputtered or ALD film isn't made so, and its structure may differ.", "known_errors": "An initial-state shift can have the wrong sign beside a defect: in our first 450 or so defects, r²SCAN's hole added 0.4 to 1.0 eV at a hydroxyl, and took 0.3 to 1.0 eV from a metal with trapped electrons, 0.2 ± 0.1 from a hydride's metal and 0.1 ± 0.2 from an O beside a vacancy. Beside a charged defect that was alone, with no free carriers, the shifts would be roughly 0.2 eV higher for each positive charge and lower for each negative one, which can be 100% of them, and that isn't added. The few drawn atoms leave the zero of the shifts with a hole unsure by about 0.04 eV, or 8% of a shift of 0.5 eV. In five defects' cells, a cutoff of 600 eV or four k-points moved r²SCAN's shifts by at most 0.01 eV, or 2% of their mean size. Between gases, such shifts were within about 5% of those of PySCF with all electrons, though each metal had only two or three gases. No larger cell was tried, and no second code has repeated a film.", "lab_check": "Against hydroxyls' measured O 1s shifts in eight crystalline hydroxides and oxyhydroxides, r²SCAN's were 14% (0.16 eV) off on average, mostly too small, which passes our bar of 25%. LAK's and HSE06's were 12% off. In amorphous InGaZnO₄, ZnGa₂O₄ and ZnAl₂O₄, seven separations of O 1s from a metal's line, less the same in that metal's own oxide, were 92% (0.23 eV) off in r²SCAN, which misses that bar, though the sources themselves scatter by 0.1 to 0.3 eV. The shifts of metal–metal bonds in GaSe and InSe had the right sign and were 33% too small, but are too few for a test. No shift at a vacancy or a hydride was checked.", "series": "XPS shifts: added H atoms in amorphous In–Ga–Zn oxide (In:Ga:Zn = 1:4:1)", "cell": {"name": "cell 7, site 128", "atoms_with_no_defect": "In12 Ga48 Zn12 O102", "side_Å": 12.89, "film's_density_g/cm³": 5.53}, "charge": "+1", "hydrogen_is": "a hydroxyl", "atoms_within_4_Å_of_the_defect_or_described_below,_by_their_numbers_in_this_cell,_xyz_in_Å": "H 174: 0.00 0.00 0.00; O 84: 0.95 0.06 0.15; O 91: -1.09 0.87 -1.86; Ga 21: 1.73 1.66 0.73; Ga 34: 1.59 -1.06 1.65; O 125: -2.28 -0.99 0.47; O 100: 0.38 -2.37 1.05; Ga 46: -2.40 -0.47 -1.35; Ga 31: -1.55 2.30 -0.55; O 86: 0.30 2.84 -0.10; O 117: -1.13 -1.75 -2.07; O 131: -1.67 1.36 2.09; In 11: 0.18 -0.37 -3.00; Ga 39: -1.45 -2.54 1.08; O 128: 0.57 -0.49 3.20; O 121: 2.89 0.31 1.75; O 140: 1.05 2.18 2.46; Ga 40: -0.27 1.16 3.25; O 77: -3.20 1.26 -0.55; O 165: 2.09 0.49 -2.94; Ga 58: -3.29 0.41 1.53", "atoms": [{"line": "O 1s of atom 84", "is": "a hydroxyl's O", "neighbours_(and_how_many_O_each_metal_has)": "Ga at 1.87 Å (5 O), Ga at 1.98 Å (5 O); H at 0.964 Å", "from_the_defect_Å": 0.96, "in_the_perfect_film": "Ga at 1.85 Å (5 O), Ga at 1.93 Å (5 O), In at 2.11 Å (5 O)", "moved_from_there_Å": 0.17, "initial-state_shift_in_r²SCAN_eV": 0.61, "of_which_the_change_from_the_perfect_film_eV": 1.03, "shift_with_the_hole_eV": {"r²SCAN": 1.43, "LAK": 1.56, "HSE06": 1.42}}, {"line": "Ga 2p of atom 21", "is": "the most changed metal within 4 Å", "neighbours": "O at 1.81, 1.87, 1.93, 2.03 and 2.05 Å; nearest metal Ga at 2.88 Å", "from_the_defect_Å": 2.51, "in_the_perfect_film": "O at 1.81, 1.85, 1.97, 2.05 and 2.07 Å; nearest metal Ga at 2.79 Å", "moved_from_there_Å": 0.11, "initial-state_shift_in_r²SCAN_eV": -0.28, "of_which_the_change_from_the_perfect_film_eV": 0.17, "shift_with_the_hole_eV": {"r²SCAN": -0.2, "LAK": -0.19, "HSE06": -0.23}}], "other_atoms_within_4_Å": {"columns": "the atom (and its neighbours), its distance from the defect in Å, its initial-state shift in r²SCAN, and the change in that from the perfect film, in eV", "rows": ["O 91 (In2Ga2) 2.33 0.18 0.10", "Ga 34 (5 O) 2.53 -0.33 0.16", "O 125 (Ga3) 2.53 0.17 0.23", "O 100 (InGa2) 2.62 -0.66 0.04", "Ga 46 (5 O) 2.80 0.06 0.14", "Ga 31 (5 O) 2.83 0.03 0.06", "O 86 (Ga3Zn) 2.86 0.38 0.06", "O 117 (InGa2) 2.94 -0.08 0.03", "O 131 (Ga3) 3.00 0.02 0.08", "In 11 (5 O) 3.03 0.12 0.06", "Ga 39 (4 O) 3.12 -0.34 0.11", "O 128 (Ga3) 3.29 0.38 0.08", "O 121 (Ga2Zn) 3.39 -0.76 0.12", "O 140 (Ga3) 3.45 0.03 0.05", "Ga 40 (4 O) 3.46 0.41 0.05", "O 77 (Ga4) 3.48 0.35 0.05", "O 165 (InGa2) 3.64 -0.15 0.14", "Ga 58 (6 O) 3.65 -0.05 0.16"]}, "initial-state_shifts_in_r²SCAN_of_the_cell's_101_O_other_than_a_hydroxyl's": {"mean_change_from_the_perfect_film_of_the_11_within_4_Å_eV": 0.09, "greatest_eV": {"here": 1.18, "at_the_same_sites_in_the_perfect_film": 1.22}, "number_over_+0.8_eV": {"here": 3, "at_the_same_sites_in_the_perfect_film": 3}}, "rough_addition_to_the_shifts_beside_the_defect_if_it_were_alone,_with_no_background_or_free_carriers,_as_a_point_charge_in_the_film's_calculated_static_permittivity_eV": 0.22, "mean_seconds_for_one_hole_on_16_vCPUs,_with_the_last_two_starting_from_r²SCAN's_orbitals": {"the start in PBEsol": 247, "r²SCAN": 348, "LAK": 330, "HSE06": 2679}, "run_times": ["r²SCAN ground state, with core levels and field gradients, in VASP, 2 runs (174 to 175 atoms): 881 to 927 s each on 16 vCPUs (AMD EPYC).", "single points with a core hole in r²SCAN, then LAK, then HSE06, in VASP, 2 runs (175 atoms): 3,583 to 3,629 s each on 16 vCPUs (Intel Xeon).", "LAK ground state, with core levels and field gradients, in VASP (175 atoms): 765 s on 16 vCPUs (Intel Xeon).", "HSE06 ground state, with core levels and field gradients, in VASP (175 atoms): 3,523 s on 16 vCPUs (AMD EPYC)."]}